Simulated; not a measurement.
{"material": "amorphous SiO₂/largely crystalline HfO₂ with an oxide layer of 50% Ba and 50% Rb", "family": "dipole layers between amorphous silica and largely crystalline hafnia", "design": {"dopant": "Ba", "codopant": "Rb", "share": 50}, "added_cations_1e14_per_cm2": {"Ba": 3.63, "Rb": 3.63}, "method": "Learned potentials made this structure. NEP89 quenched the two films, and PET-MAD relaxed them, and then, with every mass set to 25 u, melted the middle of the stack at 5000 K, held it at 3200 K for 4.5 ps, cooled it to 1400 K in 9 ps and then to 100 K, and relaxed it. r²SCAN at 500 eV (PAW, Γ point, dipole correction) then relaxed it for up to 12 steps, towards 0.12 eV/Å. Atoms tagged 0 stayed where the potentials put them, and those tagged 2 moved as one body. The undoped stacks' and crystalline oxides' values were calculated beforehand in the DFT code, with the same PAW files. A threshold shift is the vacuum step of a blank, which is the same stack with a layer of HfO₂, less this stack's.", "check_against_measurements": "This method missed its check: for six elements, differences between mean shifts were 0.32 V off, where 0.25 was allowed and predicting no change gives 0.44. That supports a large change's direction, and not its size. The other quantities are unchecked. No measured shift was compared for Ba. No measured shift was compared for Rb.", "limits": "There is no silicon channel, gate metal or fixed charge, and the layer was put at the interface by hand. The potentials have no explicit long-range electrostatics. PET-MAD's energies favour large dipoles more than r²SCAN's do, so it probably exaggerates differences between layers. The slab's free faces can set its gap. The melt's height is fixed by an assumed volume for each oxide, which the added thickness mostly repeats.", "note": "This is one small glass. Its step scatters from glass to glass by 0.6 to 1.2 V, depending on the layer, so only the mean of many is a prediction. A state's shares are as the DFT code divides it among the atoms, and another division would give other shares.", "zero_of_the_shifts": "The blank only adds HfO₂ to HfO₂, which should shift nothing, yet its vacuum step lies 0.26 ± 0.05 V from that of the stack with no layer, for an unknown cause. So the zero of these shifts is unsure by about that much, and those from the blank were mostly more negative than the measured ones.", "threshold_shift_of_all_cells_V": {"mean": -1.64, "standard_error": 0.106, "cells": 126, "mean_from_the_stack_with_no_layer": -1.378}, "r2SCAN": {"vacuum_step_hafnia_less_silica_eV": 0.075, "slab_gap_eV": 3.583, "highest_filled_state_shares": {"O": 0.95, "Si": 0.0, "Hf": 0.05, "Ba": 0.0, "Rb": 0.0}, "lowest_empty_state_shares": {"O": 0.56, "Si": 0.07, "Hf": 0.07, "Ba": 0.11, "Rb": 0.18}, "threshold_shift_V": -1.755, "largest_force_left_eV_per_angstrom": 0.118, "dopants": {"Ba": {"effective_coordination_number": 6.23, "oxygen_bond_angstrom": 2.75, "share_of_its_oxygens_on_Si": 0.5, "share_of_its_oxygens_on_Hf": 0.71}, "Rb": {"effective_coordination_number": 4.76, "oxygen_bond_angstrom": 2.815, "share_of_its_oxygens_on_Si": 0.68, "share_of_its_oxygens_on_Hf": 0.47}}, "Si_O_Si_bridges": 43, "oxygens_on_one_Si": 12, "O_O_bonds": 0}, "structure_from_the_learned_potentials": {"cell_angstrom": [10.5, 10.5, 30.0], "elements": "O O Si O O Si O Si Si O O O Si O O O O O O O O O O Si O O O O O Si Si O Si Si O O O O Si O O O O Si Si O Si Si Si O O Si Si O Si O O O Si O O O Si O Si O O Si O O O Si O O Hf O O O Hf O Hf O O O O O O Hf O O Hf O O O O O Hf O Hf O Hf O Hf O Hf Hf O Hf Hf Hf O Hf O O Hf O O Hf O Hf O Hf O O O O O O O O Hf Hf O Hf O O O O Hf O Hf O O O Ba Ba Ba O Rb O O Rb Rb O Ba O Rb O", "tags": "10111001000001111011110001100110010111100010001010000010110100100001101012122121121112211211112112221122221222212121212211221221111211122221121211111111111111", "positions_angstrom": [[6.449, 6.799, 11.157], [4.267, 9.809, 8.992], [1.924, 3.648, 13.242], [8.419, 4.356, 14.25], [0.311, 3.261, 13.491], [1.011, 0.326, 6.944], [6.202, 9.382, 7.071], [6.113, 7.992, 14.609], [4.406, 6.244, 7.413], [1.91, 1.123, 5.843], [3.037, 5.492, 7.804], [6.726, 3.792, 5.384], [10.164, 8.204, 6.832], [1.234, 6.886, 10.162], [5.122, 8.69, 15.682], [2.337, 9.323, 10.669], [8.899, 3.679, 11.628], [7.624, 4.59, 7.802], [1.41, 1.163, 10.162], [5.317, 8.079, 13.157], [0.195, 9.435, 18.866], [3.698, 1.396, 10.119], [8.337, 10.475, 8.062], [10.288, 6.881, 9.373], [7.386, 8.302, 9.11], [2.065, 3.77, 9.581], [7.794, 9.028, 11.581], [5.408, 3.419, 7.665], [9.9, 5.67, 8.367], [2.269, 7.737, 11.129], [5.074, 6.764, 12.104], [10.489, 1.35, 7.65], [3.357, 1.663, 6.37], [2.397, 2.404, 10.425], [8.288, 2.269, 6.73], [9.99, 5.77, 13.065], [2.498, 2.877, 11.959], [1.933, 5.235, 13.112], [7.668, 7.759, 10.647], [9.252, 4.658, 5.88], [2.946, 2.609, 7.651], [0.332, 9.541, 6.219], [3.82, 7.256, 11.129], [2.288, 4.052, 7.979], [7.985, 3.82, 6.411], [8.599, 2.178, 9.366], [7.836, 2.799, 10.694], [4.647, 9.438, 7.451], [2.724, 0.04, 9.578], [0.233, 6.815, 6.197], [1.908, 10.267, 8.169], [6.268, 4.406, 8.655], [8.918, 1.454, 7.968], [4.84, 5.424, 6.047], [2.988, 2.223, 15.861], [10.433, 8.205, 8.446], [1.61, 7.678, 12.625], [6.654, 3.806, 10.104], [7.622, 9.087, 7.725], [9.106, 6.977, 10.475], [4.16, 0.255, 6.597], [5.475, 5.844, 8.622], [9.499, 4.179, 13.053], [4.175, 7.852, 7.203], [10.364, 5.351, 6.835], [8.543, 8.26, 6.672], [1.026, 4.237, 6.978], [0.947, 6.542, 13.644], [4.796, 5.48, 12.932], [4.233, 2.712, 5.453], [7.214, 1.661, 11.599], [5.255, 3.833, 6.069], [2.964, 5.017, 20.314], [6.672, 0.793, 24.556], [6.536, 2.498, 20.451], [6.675, 4.292, 24.566], [1.421, 0.791, 24.557], [7.92, 0.429, 20.186], [2.716, 9.533, 24.188], [5.459, 0.802, 21.017], [6.345, 9.626, 20.269], [9.442, 2.54, 22.797], [10.101, 9.712, 16.275], [2.625, 10.477, 18.406], [6.436, 6.421, 15.025], [9.113, 7.792, 24.609], [6.72, 6.039, 22.604], [1.213, 6.02, 20.49], [1.037, 6.723, 18.458], [6.717, 9.542, 22.599], [3.654, 3.596, 18.921], [5.534, 7.754, 20.883], [4.054, 1.018, 16.016], [7.961, 8.404, 19.902], [6.721, 2.549, 22.602], [9.28, 6.392, 16.432], [10.307, 2.556, 19.997], [1.469, 6.037, 22.604], [2.719, 2.536, 24.19], [6.673, 7.794, 24.558], [9.48, 9.534, 20.459], [8.337, 3.188, 19.783], [7.968, 9.539, 24.183], [4.189, 9.535, 22.797], [0.055, 0.79, 23.083], [7.969, 2.538, 24.187], [7.652, 8.459, 14.518], [7.969, 6.039, 24.19], [2.717, 6.034, 24.192], [0.054, 7.789, 23.084], [3.862, 7.786, 24.615], [4.192, 9.745, 17.173], [3.867, 4.285, 24.616], [10.484, 0.824, 20.946], [5.303, 7.787, 23.087], [1.571, 3.132, 19.076], [4.191, 6.037, 22.804], [2.048, 8.514, 18.929], [1.42, 7.786, 24.56], [0.058, 4.29, 23.087], [5.639, 4.285, 20.898], [4.311, 6.523, 19.903], [9.113, 0.787, 24.608], [9.44, 9.541, 22.791], [3.233, 3.468, 16.894], [3.861, 0.781, 24.61], [1.471, 2.546, 22.603], [4.629, 5.28, 18.353], [10.468, 4.478, 20.89], [2.661, 7.554, 20.561], [8.488, 6.506, 14.664], [5.308, 4.289, 23.091], [10.051, 1.732, 18.123], [0.767, 0.354, 17.402], [5.677, 9.968, 18.396], [4.193, 2.539, 22.803], [1.467, 9.537, 22.601], [9.116, 4.288, 24.61], [5.302, 0.787, 23.085], [2.072, 8.73, 16.754], [0.314, 7.812, 16.319], [1.424, 4.289, 24.565], [5.247, 2.454, 18.92], [9.441, 6.039, 22.8], [0.39, 4.114, 16.859], [3.974, 5.976, 15.896], [7.979, 5.876, 20.415], [1.435, 6.326, 15.258], [9.945, 10.11, 10.45], [3.944, 7.914, 18.362], [2.9, 3.078, 14.435], [5.827, 3.241, 13.507], [9.382, 10.318, 13.686], [10.44, 7.668, 20.961], [5.591, 10.232, 11.331], [1.475, 1.675, 16.047], [7.524, 1.061, 17.282], [10.256, 7.721, 14.342]]}, "structure_after_r2SCAN": {"cell_angstrom": [10.5, 10.5, 30.0], "elements": "O O Si O O Si O Si Si O O O Si O O O O O O O O O O Si O O O O O Si Si O Si Si O O O O Si O O O O Si Si O Si Si Si O O Si Si O Si O O O Si O O O Si O Si O O Si O O O Si O O Hf O O O Hf O Hf O O O O O O Hf O O Hf O O O O O Hf O Hf O Hf O Hf O Hf Hf O Hf Hf Hf O Hf O O Hf O O Hf O Hf O Hf O O O O O O O O Hf Hf O Hf O O O O Hf O Hf O O O Ba Ba Ba O Rb O O Rb Rb O Ba O Rb O", "tags": "10111001000001111011110001100110010111100010001010000010110100100001101012122121121112211211112112221122221222212121212211221221111211122221121211111111111111", "positions_angstrom": [[6.437, 6.772, 11.122], [4.267, 9.809, 8.992], [1.83, 3.788, 13.161], [8.327, 4.431, 14.196], [0.232, 3.39, 13.46], [1.011, 0.326, 6.944], [6.202, 9.382, 7.071], [5.962, 8.057, 14.528], [4.406, 6.244, 7.413], [1.91, 1.123, 5.843], [3.037, 5.492, 7.804], [6.726, 3.792, 5.384], [10.164, 8.204, 6.832], [1.228, 6.876, 10.143], [4.908, 8.761, 15.524], [2.333, 9.334, 10.641], [8.864, 3.733, 11.574], [7.624, 4.59, 7.802], [1.382, 1.165, 10.132], [5.212, 8.067, 13.046], [-0.016, 9.677, 18.696], [3.667, 1.411, 10.128], [8.337, 10.475, 8.062], [10.288, 6.881, 9.373], [7.386, 8.302, 9.11], [2.041, 3.776, 9.566], [7.752, 9.014, 11.573], [5.408, 3.419, 7.665], [9.9, 5.67, 8.367], [2.247, 7.754, 11.095], [5.026, 6.738, 12.02], [10.489, 1.35, 7.65], [3.357, 1.663, 6.37], [2.351, 2.411, 10.414], [8.288, 2.269, 6.73], [9.868, 5.865, 12.984], [2.379, 2.919, 11.932], [1.807, 5.37, 12.989], [7.648, 7.748, 10.636], [9.252, 4.658, 5.88], [2.946, 2.609, 7.651], [0.332, 9.541, 6.219], [3.777, 7.234, 11.048], [2.288, 4.052, 7.979], [7.985, 3.82, 6.411], [8.599, 2.178, 9.366], [7.822, 2.803, 10.687], [4.647, 9.438, 7.451], [2.711, 0.052, 9.575], [0.233, 6.815, 6.197], [1.908, 10.267, 8.169], [6.268, 4.406, 8.655], [8.918, 1.454, 7.968], [4.84, 5.424, 6.047], [2.84, 2.365, 15.737], [10.433, 8.205, 8.446], [1.543, 7.788, 12.564], [6.628, 3.786, 10.092], [7.622, 9.087, 7.725], [9.097, 6.987, 10.461], [4.16, 0.255, 6.597], [5.475, 5.844, 8.622], [9.41, 4.273, 13.006], [4.175, 7.852, 7.203], [10.364, 5.351, 6.835], [8.543, 8.26, 6.672], [1.026, 4.237, 6.978], [0.806, 6.674, 13.558], [4.734, 5.434, 12.808], [4.233, 2.712, 5.453], [7.217, 1.67, 11.61], [5.255, 3.833, 6.069], [2.638, 5.225, 20.124], [6.371, 1.037, 24.315], [6.29, 2.696, 20.224], [6.374, 4.536, 24.325], [1.12, 1.035, 24.316], [7.615, 0.698, 19.985], [2.415, 9.777, 23.947], [5.151, 1.032, 20.773], [6.061, 9.859, 20.042], [9.141, 2.785, 22.556], [9.899, 9.85, 16.125], [2.418, 10.691, 18.205], [6.308, 6.5, 14.948], [8.812, 8.037, 24.368], [6.419, 6.283, 22.364], [0.922, 6.258, 20.278], [0.809, 7.007, 18.236], [6.416, 9.787, 22.358], [3.431, 3.775, 18.819], [5.264, 7.994, 20.665], [3.927, 1.176, 15.803], [7.694, 8.662, 19.636], [6.42, 2.793, 22.362], [9.111, 6.529, 16.303], [10.035, 2.789, 19.768], [1.168, 6.281, 22.364], [2.418, 2.781, 23.949], [6.372, 8.038, 24.317], [9.201, 9.774, 20.236], [8.064, 3.427, 19.526], [7.667, 9.783, 23.942], [3.888, 9.779, 22.556], [-0.246, 1.035, 22.842], [7.668, 2.783, 23.946], [7.48, 8.577, 14.446], [7.668, 6.284, 23.949], [2.416, 6.278, 23.951], [-0.247, 8.034, 22.843], [3.561, 8.031, 24.374], [3.962, 9.895, 16.969], [3.566, 4.529, 24.376], [10.191, 1.065, 20.707], [5.002, 8.031, 22.846], [1.322, 3.299, 18.893], [3.89, 6.281, 22.563], [1.849, 8.77, 18.803], [1.119, 8.03, 24.319], [-0.243, 4.534, 22.846], [5.28, 4.504, 20.64], [4.04, 6.693, 19.772], [8.812, 1.031, 24.367], [9.139, 9.785, 22.55], [3.035, 3.578, 16.802], [3.56, 1.026, 24.369], [1.17, 2.791, 22.362], [4.324, 5.473, 18.195], [10.168, 4.721, 20.639], [2.402, 7.762, 20.41], [8.358, 6.641, 14.547], [5.007, 4.533, 22.85], [9.801, 1.954, 17.868], [0.532, 0.545, 17.216], [5.453, 10.169, 18.156], [3.892, 2.783, 22.562], [1.166, 9.782, 22.36], [8.816, 4.532, 24.369], [5.002, 1.031, 22.844], [1.894, 8.947, 16.567], [0.165, 7.972, 16.235], [1.123, 4.534, 24.324], [5.06, 2.664, 18.664], [9.14, 6.284, 22.56], [0.208, 4.236, 16.63], [3.802, 6.065, 15.768], [7.697, 6.133, 20.171], [1.27, 6.438, 15.162], [9.965, 10.062, 10.539], [3.704, 8.111, 18.22], [2.824, 3.29, 14.355], [5.748, 3.27, 13.547], [9.15, 10.507, 13.649], [10.152, 7.914, 20.719], [5.566, 10.25, 11.348], [1.325, 1.801, 15.834], [7.186, 1.442, 17.081], [10.118, 7.848, 14.206]]}, "run_times": ["melt and quench of 2 cells with the learned potential PET-MAD, 64 runs (158 atoms): 2,030 to 7,822 s each on 4 vCPUs (AMD EPYC, Intel Xeon).", "r²SCAN relaxation, 126 runs (158 atoms): 132 to 1,208 s each on 16 vCPUs (AMD EPYC, Intel Xeon).", "HSE06 single point, 4 runs (158 atoms): 403 to 913 s each on 16 vCPUs (AMD EPYC, Intel Xeon)."]}